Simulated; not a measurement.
{"formula": "FeIr3Al4", "space_group": "P4/mmm", "property": "Bader charges", "method": {"name": "r²SCAN, with Bader's analysis of the density", "program": "our DFT code", "known_error": "In our tests on over 100 crystals, our DFT code's and VASP's mean charges of an element differed by 0.01 e in the median, and by about 0.3 e at most, in perchlorates, where our DFT code's match a calculation with all the electrons."}, "notes": ["Sites are numbered by element in the order of the structure's list, and are given only where an element's atoms differ by 0.05 e or more.", "A Bader charge is not an oxidation state: in a salt it's usually smaller, and in an alloy it also counts how the atoms share the space.", "Our own script averages the atoms' charges, and gives any maximum of the density on a bond between two like atoms of a non-metal or metalloid to those atoms.", "Electrons between the atoms, as in an electride, count as an atom's unless the density has a maximum there.", "The values leave out spin–orbit coupling.", "The remaining notes are on the crystal's structure and ground state.", "r²SCAN puts the magnetic metals Cr, Fe and Co too low in energy beside many of their compounds, so one that has been made can seem unstable, most of all where that element is among its competing phases."], "caution": "The crystal's structure or ground state is in some doubt; see the notes after the results.", "structure": {"cell": {"a": 2.953, "c": 11.839}, "sites": [["Fe", "1a", 0, 0, 0], ["Ir", "1b", 0, 0, 0.5], ["Ir", "2g", 0, 0, 0.2446], ["Al", "2h", 0.5, 0.5, 0.112], ["Al", "2h", 0.5, 0.5, 0.3709]], "relaxed_in": "r²SCAN", "starting_structure": "a calculated one from the Alexandria database"}, "values": {"mean_charges_e": {"Fe": -1.84, "Ir": -2.31, "Al": 2.19}, "charges_of_unlike_sites_e": {"Ir1": -2.27, "Ir2": -2.34, "Al1": 2.09, "Al2": 2.3}, "mean_basin_volumes_Å3": {"Fe": 17.6, "Ir": 22.6, "Al": 4.4}}, "ground_state": {"method": "r²SCAN", "program": "our DFT code", "energy_above_hull_meV_per_atom": 26, "magnetic_order": "none"}, "notes_on_the_results": {"notes": ["The remaining notes are on the crystal's structure and ground state.", "Another structure of this formula, one built by analogy with a form of RhIr₃Al₄, in space group I4/mmm, lies 18 meV per atom below the crystal."]}, "run_times": {"this_property": ["Our DFT code, r²SCAN single point with Bader charges (8 atoms, 864 k-points): 21 s on 4 vCPUs (AMD EPYC)."]}}